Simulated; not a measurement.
{"material": "amorphous Ta₀.₆Al₀.₄O₁.₈N₀.₂ on GaN", "family": "amorphous insulators on GaN and silicon carbide", "design": {"channel": "GaN", "host": "Ta", "guest": "Al", "share": 0.4, "nitrogen": 0.1}, "what": "one periodic stack of amorphous Ta₀.₆Al₀.₄O₁.₈N₀.₂ and GaN(0001), with two interfaces", "formula": "Al15Ga120Ta23H18N128O77", "method": "Quenched from the melt with the learned potential PET-MAD, and partly relaxed in r²SCAN with the channel's inner planes held. The barriers use this stack's line-up, HSE06 edges for the channel, and dielectric-dependent PBE0 edges for the vibrating glass. The channel is two mirrored halves, whose backs are capped with hydrogen and face each other across a gap.", "check_against_measurements": {"summary": "Barriers for holes were compared with 18 photoemission values from three groups, mostly of simple oxides on GaN. A change of insulator within one group's values was 0.63 eV off, against 1.03 eV for predicting no change, but among the metal oxides alone it was hardly better than predicting no change. Barriers for electrons failed the same check (1.6 eV off, no better than no change), and oxynitrides, the interface's own dipole and the other properties are unchecked.", "properties": {"barrier for holes": {"bar": "missed, with an error in a change of 0.63 eV, where 0.5 was allowed and predicting no change gives 1.03", "least_change_taken_as_resolved": "0.65 eV"}}, "failed": {"barrier for electrons": "an error in a change of 1.63 eV, against a bar of 0.50 and 1.60 for predicting no change"}}, "known_limit": "Against 12 measured cases on GaN and SiC, ten of this method's conduction edges were within about 0.8 eV, as often high as low. MgO's was about 3 eV too low, and that of an oxide of Al and Ti 1.5 eV too high. So a change in the barrier for electrons between insulators was no better than predicting none.", "caveats": ["By our own rule, a cell is partly crystallised if its cations' strongest Bragg peak is over half a perfect crystal's. Glassy ones have 0.15 to 0.4 of it, and some lie between.", "The hybrid's gaps of these glasses can miss those of real films by about 2 eV either way. Silica's is 9.9 eV against a measured 8.9 (Afanas'ev and Stesmans, 2000), and MgO's barriers on GaN are 2.3 eV for holes and 0.1 for electrons, against a measured 1.2 and 2.8 (Supardan and colleagues, 2019)."], "against_photoemission": "This very pair wasn't compared. In the check's Ta₂O₅ on GaN, the insulator's conduction edge over the channel's valence edge is 0.78 eV above one group's measured value, and the barrier for holes is 0.44 eV above one group's measured value. Nitrogen moves the valence edge, and this design may miss by another amount.", "quench_ps": 13.8, "partly_crystallised": false, "strongest_bragg_peak_of_the_cations": 0.25, "barriers_ev": {"electrons": 1.035, "holes": 1.266}, "r2scan_gap_at_one_k_point_ev": 1.933, "largest_force_left_ev_angstrom": 0.156, "structure_from_learned_potential": {"lattice_angstrom": [[9.567, 5.524, 0.0], [-9.567, 5.524, 0.0], [0.0, 0.0, 47.143]], "sites_fractional": [["Ga", 0.0045, 0.4996, 0.5962], ["Ga", 0.1716, 0.8278, 0.5946], ["Ga", 0.0017, 0.9994, 0.5941], ["Ga", 0.1658, 0.3301, 0.5925], ["Ga", 0.3324, 0.6604, 0.5926], ["Ga", 0.3304, 0.1644, 0.5958], ["Ga", 0.4956, 0.4978, 0.5933], ["Ga", 0.6655, 0.8398, 0.5981], ["Ga", 0.5018, 0.0017, 0.595], ["Ga", 0.6631, 0.3364, 0.5985], ["Ga", 0.831, 0.6671, 0.5965], ["Ga", 0.8361, 0.1696, 0.5949], ["N", 0.1659, 0.6614, 0.5797], ["N", 0.3337, 0.0002, 0.5818], ["N", 0.1678, 0.164, 0.5805], ["N", 0.3321, 0.4948, 0.5791], ["N", 0.4981, 0.8338, 0.582], ["N", 0.4976, 0.3308, 0.5816], ["N", 0.6649, 0.6701, 0.5828], ["N", 0.8338, 0.0, 0.5813], ["N", 0.6688, 0.1721, 0.5826], ["N", 0.8334, 0.4996, 0.5839], ["N", 0.0014, 0.8294, 0.583], ["N", 0.0011, 0.3342, 0.5805], ["Ga", 0.166, 0.6654, 0.5394], ["Ga", 0.3335, 0.0002, 0.5403], ["Ga", 0.1673, 0.1662, 0.5396], ["Ga", 0.3332, 0.4992, 0.5388], ["Ga", 0.5006, 0.8339, 0.5404], ["Ga", 0.4998, 0.3324, 0.5403], ["Ga", 0.6668, 0.6682, 0.5408], ["Ga", 0.833, 0.9999, 0.5404], ["Ga", 0.6674, 0.1682, 0.5408], ["Ga", 0.8333, 0.4994, 0.5414], ["Ga", 0.0001, 0.8324, 0.5406], ["Ga", 0.9999, 0.3338, 0.5398], ["N", 0.0, 0.5, 0.5265], ["N", 0.1667, 0.8333, 0.5265], ["N", 0.0, 0.0, 0.5265], ["N", 0.1667, 0.3333, 0.5265], ["N", 0.3333, 0.6667, 0.5265], ["N", 0.3333, 0.1667, 0.5265], ["N", 0.5, 0.5, 0.5265], ["N", 0.6667, 0.8333, 0.5265], ["N", 0.5, 0.0, 0.5265], ["N", 0.6667, 0.3333, 0.5265], ["N", 0.8333, 0.6667, 0.5265], ["N", 0.8333, 0.1667, 0.5265], ["Ga", 0.0, 0.5, 0.485], ["Ga", 0.1667, 0.8333, 0.485], ["Ga", 0.0, 0.0, 0.485], ["Ga", 0.1667, 0.3333, 0.485], ["Ga", 0.3333, 0.6667, 0.485], ["Ga", 0.3333, 0.1667, 0.485], ["Ga", 0.5, 0.5, 0.485], ["Ga", 0.6667, 0.8333, 0.485], ["Ga", 0.5, 0.0, 0.485], ["Ga", 0.6667, 0.3333, 0.485], ["Ga", 0.8333, 0.6667, 0.485], ["Ga", 0.8333, 0.1667, 0.485], ["N", 0.1667, 0.6667, 0.4714], ["N", 0.3333, 1.0, 0.4714], ["N", 0.1667, 0.1667, 0.4714], ["N", 0.3333, 0.5, 0.4714], ["N", 0.5, 0.8333, 0.4714], ["N", 0.5, 0.3333, 0.4714], ["N", 0.6667, 0.6667, 0.4714], ["N", 0.8333, 1.0, 0.4714], ["N", 0.6667, 0.1667, 0.4714], ["N", 0.8333, 0.5, 0.4714], ["N", 0.0, 0.8333, 0.4714], ["N", 1.0, 0.3333, 0.4714], ["Ga", 0.1667, 0.6667, 0.4299], ["Ga", 0.3333, 1.0, 0.4299], ["Ga", 0.1667, 0.1667, 0.4299], ["Ga", 0.3333, 0.5, 0.4299], ["Ga", 0.5, 0.8333, 0.4299], ["Ga", 0.5, 0.3333, 0.4299], ["Ga", 0.6667, 0.6667, 0.4299], ["Ga", 0.8333, 1.0, 0.4299], ["Ga", 0.6667, 0.1667, 0.4299], ["Ga", 0.8333, 0.5, 0.4299], ["Ga", 0.0, 0.8333, 0.4299], ["Ga", 1.0, 0.3333, 0.4299], ["N", 0.0, 0.5, 0.4163], ["N", 0.1667, 0.8333, 0.4163], ["N", 0.0, 0.0, 0.4163], ["N", 0.1667, 0.3333, 0.4163], ["N", 0.3333, 0.6667, 0.4163], ["N", 0.3333, 0.1667, 0.4163], ["N", 0.5, 0.5, 0.4163], ["N", 0.6667, 0.8333, 0.4163], ["N", 0.5, 0.0, 0.4163], ["N", 0.6667, 0.3333, 0.4163], ["N", 0.8333, 0.6667, 0.4163], ["N", 0.8333, 0.1667, 0.4163], ["Ga", 0.0, 0.5, 0.3748], ["Ga", 0.1667, 0.8333, 0.3748], ["Ga", 0.0, 0.0, 0.3748], ["Ga", 0.1667, 0.3333, 0.3748], ["Ga", 0.3333, 0.6667, 0.3748], ["Ga", 0.3333, 0.1667, 0.3748], ["Ga", 0.5, 0.5, 0.3748], ["Ga", 0.6667, 0.8333, 0.3748], ["Ga", 0.5, 0.0, 0.3748], ["Ga", 0.6667, 0.3333, 0.3748], ["Ga", 0.8333, 0.6667, 0.3748], ["Ga", 0.8333, 0.1667, 0.3748], ["N", 0.1667, 0.6667, 0.3612], ["N", 0.3333, 1.0, 0.3612], ["N", 0.1667, 0.1667, 0.3612], ["N", 0.3333, 0.5, 0.3612], ["N", 0.5, 0.8333, 0.3612], ["N", 0.5, 0.3333, 0.3612], ["N", 0.6667, 0.6667, 0.3612], ["N", 0.8333, 1.0, 0.3612], ["N", 0.6667, 0.1667, 0.3612], ["N", 0.8333, 0.5, 0.3612], ["N", 0.0, 0.8333, 0.3612], ["N", 1.0, 0.3333, 0.3612], ["H", 0.3333, 1.0, 0.3396], ["H", 0.1667, 0.1667, 0.3396], ["H", 0.3333, 0.5, 0.3396], ["H", 0.5, 0.8333, 0.3396], ["H", 0.6667, 0.6667, 0.3396], ["H", 0.6667, 0.1667, 0.3396], ["H", 0.8333, 0.5, 0.3396], ["H", 0.0, 0.8333, 0.3396], ["H", 1.0, 0.3333, 0.3396], ["Ga", 0.0043, 0.5045, 0.9984], ["Ga", 0.1644, 0.8336, 0.0011], ["Ga", 0.003, 0.0052, 0.9971], ["Ga", 0.1682, 0.336, 0.0049], ["Ga", 0.3362, 0.6692, 0.003], ["Ga", 0.3337, 0.1664, 0.0017], ["Ga", 0.5013, 0.5035, 0.9992], ["Ga", 0.6665, 0.8361, 0.0001], ["Ga", 0.4993, 0.0028, 0.0016], ["Ga", 0.6672, 0.3378, 1.0], ["Ga", 0.8348, 0.6705, 0.9999], ["Ga", 0.8317, 0.1674, 0.9985], ["N", 0.1673, 0.6687, 0.0139], ["N", 0.332, 0.9981, 0.0145], ["N", 0.1668, 0.1662, 0.0144], ["N", 0.3379, 0.5026, 0.0153], ["N", 0.5012, 0.8372, 0.0147], ["N", 0.4989, 0.3357, 0.0134], ["N", 0.668, 0.6697, 0.0133], ["N", 0.836, 0.0018, 0.0128], ["N", 0.6678, 0.1713, 0.0133], ["N", 0.8375, 0.5034, 0.013], ["N", 0.9994, 0.8387, 0.0134], ["N", 0.9954, 0.3355, 0.0139], ["Ga", 0.166, 0.6665, 0.0553], ["Ga", 0.3332, 0.9993, 0.0556], ["Ga", 0.166, 0.1651, 0.0555], ["Ga", 0.3351, 0.5005, 0.056], ["Ga", 0.5008, 0.8341, 0.0556], ["Ga", 0.5, 0.3341, 0.0549], ["Ga", 0.667, 0.6672, 0.0548], ["Ga", 0.8345, 0.0004, 0.0543], ["Ga", 0.6677, 0.1678, 0.0548], ["Ga", 0.8345, 0.5006, 0.0546], ["Ga", 0.9995, 0.8346, 0.0547], ["Ga", 0.9978, 0.3337, 0.0551], ["N", 0.0, 0.5, 0.0687], ["N", 0.1667, 0.8333, 0.0687], ["N", 0.0, 0.0, 0.0687], ["N", 0.1667, 0.3333, 0.0687], ["N", 0.3333, 0.6667, 0.0687], ["N", 0.3333, 0.1667, 0.0687], ["N", 0.5, 0.5, 0.0687], ["N", 0.6667, 0.8333, 0.0687], ["N", 0.5, 0.0, 0.0687], ["N", 0.6667, 0.3333, 0.0687], ["N", 0.8333, 0.6667, 0.0687], ["N", 0.8333, 0.1667, 0.0687], ["Ga", 0.0, 0.5, 0.1102], ["Ga", 0.1667, 0.8333, 0.1102], ["Ga", 0.0, 0.0, 0.1102], ["Ga", 0.1667, 0.3333, 0.1102], ["Ga", 0.3333, 0.6667, 0.1102], ["Ga", 0.3333, 0.1667, 0.1102], ["Ga", 0.5, 0.5, 0.1102], ["Ga", 0.6667, 0.8333, 0.1102], ["Ga", 0.5, 0.0, 0.1102], ["Ga", 0.6667, 0.3333, 0.1102], ["Ga", 0.8333, 0.6667, 0.1102], ["Ga", 0.8333, 0.1667, 0.1102], ["N", 0.1667, 0.6667, 0.1238], ["N", 0.3333, 1.0, 0.1238], ["N", 0.1667, 0.1667, 0.1238], ["N", 0.3333, 0.5, 0.1238], ["N", 0.5, 0.8333, 0.1238], ["N", 0.5, 0.3333, 0.1238], ["N", 0.6667, 0.6667, 0.1238], ["N", 0.8333, 1.0, 0.1238], ["N", 0.6667, 0.1667, 0.1238], ["N", 0.8333, 0.5, 0.1238], ["N", 0.0, 0.8333, 0.1238], ["N", 1.0, 0.3333, 0.1238], ["Ga", 0.1667, 0.6667, 0.1653], ["Ga", 0.3333, 1.0, 0.1653], ["Ga", 0.1667, 0.1667, 0.1653], ["Ga", 0.3333, 0.5, 0.1653], ["Ga", 0.5, 0.8333, 0.1653], ["Ga", 0.5, 0.3333, 0.1653], ["Ga", 0.6667, 0.6667, 0.1653], ["Ga", 0.8333, 1.0, 0.1653], ["Ga", 0.6667, 0.1667, 0.1653], ["Ga", 0.8333, 0.5, 0.1653], ["Ga", 0.0, 0.8333, 0.1653], ["Ga", 1.0, 0.3333, 0.1653], ["N", 0.0, 0.5, 0.1789], ["N", 0.1667, 0.8333, 0.1789], ["N", 0.0, 0.0, 0.1789], ["N", 0.1667, 0.3333, 0.1789], ["N", 0.3333, 0.6667, 0.1789], ["N", 0.3333, 0.1667, 0.1789], ["N", 0.5, 0.5, 0.1789], ["N", 0.6667, 0.8333, 0.1789], ["N", 0.5, 0.0, 0.1789], ["N", 0.6667, 0.3333, 0.1789], ["N", 0.8333, 0.6667, 0.1789], ["N", 0.8333, 0.1667, 0.1789], ["Ga", 0.0, 0.5, 0.2204], ["Ga", 0.1667, 0.8333, 0.2204], ["Ga", 0.0, 0.0, 0.2204], ["Ga", 0.1667, 0.3333, 0.2204], ["Ga", 0.3333, 0.6667, 0.2204], ["Ga", 0.3333, 0.1667, 0.2204], ["Ga", 0.5, 0.5, 0.2204], ["Ga", 0.6667, 0.8333, 0.2204], ["Ga", 0.5, 0.0, 0.2204], ["Ga", 0.6667, 0.3333, 0.2204], ["Ga", 0.8333, 0.6667, 0.2204], ["Ga", 0.8333, 0.1667, 0.2204], ["N", 0.1667, 0.6667, 0.2339], ["N", 0.3333, 1.0, 0.2339], ["N", 0.1667, 0.1667, 0.2339], ["N", 0.3333, 0.5, 0.2339], ["N", 0.5, 0.8333, 0.2339], ["N", 0.5, 0.3333, 0.2339], ["N", 0.6667, 0.6667, 0.2339], ["N", 0.8333, 1.0, 0.2339], ["N", 0.6667, 0.1667, 0.2339], ["N", 0.8333, 0.5, 0.2339], ["N", 0.0, 0.8333, 0.2339], ["N", 1.0, 0.3333, 0.2339], ["H", 0.3333, 1.0, 0.2556], ["H", 0.1667, 0.1667, 0.2556], ["H", 0.3333, 0.5, 0.2556], ["H", 0.5, 0.8333, 0.2556], ["H", 0.6667, 0.6667, 0.2556], ["H", 0.6667, 0.1667, 0.2556], ["H", 0.8333, 0.5, 0.2556], ["H", 0.0, 0.8333, 0.2556], ["H", 1.0, 0.3333, 0.2556], ["O", 0.5162, 0.047, 0.6336], ["O", 0.5197, 0.5639, 0.7987], ["O", 0.9817, 0.811, 0.7958], ["Ta", 0.6717, 0.3515, 0.7195], ["O", 0.9283, 0.3495, 0.6832], ["N", 0.2981, 0.0177, 0.7852], ["Ta", 0.6405, 0.5271, 0.6562], ["Ta", 0.8538, 0.9963, 0.8576], ["O", 0.8559, 0.4394, 0.7291], ["Ta", 0.4922, 0.1666, 0.6558], ["O", 0.3605, 0.0388, 0.6852], ["N", 0.3105, 0.5475, 0.9149], ["Al", 0.7751, 0.2452, 0.8785], ["Al", 0.9972, 0.7959, 0.8317], ["N", 0.5564, 0.8418, 0.9119], ["O", 0.0633, 0.3306, 0.9216], ["O", 0.5275, 0.3649, 0.9105], ["Al", 0.6923, 0.8045, 0.8964], ["Ta", 0.9982, 0.3778, 0.7186], ["Ta", 0.3842, 0.2685, 0.8844], ["N", 0.6174, 0.3507, 0.6384], ["O", 0.3279, 0.8657, 0.7317], ["O", 0.8139, 0.9369, 0.6823], ["Al", 0.2583, 0.6962, 0.7478], ["O", 0.1539, 0.704, 0.7756], ["Ta", 0.547, 0.4203, 0.815], ["O", 0.4779, 0.4002, 0.851], ["N", 0.0392, 0.0431, 0.9554], ["O", 0.3267, 0.6106, 0.63], ["O", 0.0054, 0.1631, 0.8432], ["O", 0.0803, 0.8691, 0.7354], ["Ta", 0.4735, 0.6586, 0.9355], ["O", 0.3147, 0.1499, 0.6367], ["Al", 0.9686, 0.0514, 0.7017], ["O", 0.8455, 0.5422, 0.9182], ["O", 0.739, 0.5124, 0.818], ["O", 0.2609, 0.1002, 0.9067], ["O", 0.7946, 0.6514, 0.6361], ["O", 0.1059, 0.0144, 0.6884], ["O", 0.0166, 0.1714, 0.6715], ["O", 0.85, 0.2245, 0.7414], ["O", 0.7372, 0.0971, 0.8564], ["O", 0.9766, 0.6519, 0.8517], ["O", 0.8435, 0.6613, 0.961], ["O", 0.1827, 0.4321, 0.844], ["Ta", 0.1759, 0.0027, 0.9407], ["Ta", 0.1621, 0.7693, 0.8771], ["Al", 0.175, 0.488, 0.9457], ["O", 0.5827, 0.3801, 0.7521], ["O", 0.9125, 0.8738, 0.8465], ["O", 0.5198, 0.226, 0.808], ["Ta", 0.1489, 0.4221, 0.8846], ["O", 0.1924, 0.4836, 0.6731], ["Al", 0.2662, 0.3083, 0.7138], ["O", 0.3054, 0.3172, 0.6774], ["O", 0.151, 0.3419, 0.967], ["O", 0.4813, 0.9589, 0.8344], ["O", 0.2467, 0.3137, 0.8849], ["O", 0.9559, 0.3325, 0.8772], ["O", 0.5261, 0.5356, 0.9599], ["O", 0.5177, 0.0166, 0.9623], ["Al", 0.8467, 0.4754, 0.8404], ["Ta", 0.6787, 0.5019, 0.9351], ["O", 0.1737, 0.3171, 0.6321], ["O", 0.6541, 0.1077, 0.9035], ["Ta", 0.6515, 0.0104, 0.9407], ["O", 0.1714, 0.3969, 0.7871], ["O", 0.8764, 0.1893, 0.6331], ["O", 0.1847, 0.8841, 0.8404], ["O", 0.0121, 0.0195, 0.6329], ["Al", 0.5194, 0.9778, 0.7318], ["O", 0.3982, 0.7723, 0.6721], ["Ta", 0.3604, 0.4965, 0.7735], ["O", 0.4739, 0.4862, 0.6332], ["Ta", 0.4157, 0.1997, 0.762], ["O", 0.379, 0.1363, 0.8571], ["N", 0.6456, 0.8383, 0.8603], ["O", 0.6003, 0.9477, 0.7037], ["O", 0.3791, 0.6694, 0.766], ["N", 0.8287, 0.1388, 0.9581], ["O", 0.3546, 0.8736, 0.8823], ["Al", 0.0123, 0.196, 0.9471], ["O", 0.3315, 0.6399, 0.9645], ["O", 0.6211, 0.9668, 0.761], ["O", 0.0877, 0.798, 0.9111], ["O", 0.6179, 0.2257, 0.6883], ["O", 0.3726, 0.3151, 0.7872], ["Ta", 0.383, 0.0453, 0.8244], ["O", 0.146, 0.552, 0.7281], ["Ta", 0.8151, 0.0665, 0.7599], ["Ta", 0.0387, 0.317, 0.8176], ["O", 0.6303, 0.8385, 0.9616], ["O", 0.2118, 0.792, 0.6305], ["O", 0.0465, 0.5424, 0.9578], ["O", 0.13, 0.7401, 0.6844], ["O", 0.7286, 0.357, 0.8643], ["O", 0.932, 0.4008, 0.8201], ["O", 0.5716, 0.6466, 0.6759], ["Ta", 0.1288, 0.8537, 0.772], ["O", 0.3208, 0.1205, 0.9637], ["O", 0.9037, 0.9975, 0.7372], ["O", 0.3695, 0.4499, 0.7365], ["O", 0.671, 0.4841, 0.6942], ["N", 0.6792, 0.8947, 0.6362], ["O", 0.09, 0.2634, 0.7208], ["Ta", 0.6007, 0.8308, 0.6733], ["O", 0.1322, 0.8268, 0.9616], ["O", 0.2976, 0.1808, 0.7327], ["O", 0.6409, 0.6508, 0.9148], ["O", 0.8586, 0.9673, 0.8968], ["O", 0.5377, 0.1458, 0.7406], ["O", 0.6598, 0.3713, 0.9621], ["Al", 0.1641, 0.1589, 0.6543], ["Ta", 0.5579, 0.9406, 0.8726], ["Al", 0.9901, 0.6625, 0.9415], ["O", 0.042, 0.4957, 0.6346], ["Al", 0.0218, 0.3346, 0.6531], ["O", 0.9073, 0.1437, 0.7942], ["Ta", 0.1943, 0.9107, 0.7012], ["Al", 0.8668, 0.0317, 0.6483], ["O", 0.1508, 0.6021, 0.883], ["Ta", 0.2184, 0.6662, 0.6562], ["Al", 0.3174, 0.4602, 0.6518]]}, "structure_after_r2scan": {"lattice_angstrom": [[9.567, 5.524, 0.0], [-9.567, 5.524, 0.0], [0.0, 0.0, 47.143]], "sites_fractional": [["Ga", 0.0045, 0.499, 0.5957], ["Ga", 0.171, 0.8265, 0.5947], ["Ga", 1.0, 0.9983, 0.5946], ["Ga", 0.1656, 0.3293, 0.5925], ["Ga", 0.3316, 0.6592, 0.593], ["Ga", 0.3288, 0.163, 0.5959], ["Ga", 0.4952, 0.4966, 0.594], ["Ga", 0.6647, 0.8386, 0.5984], ["Ga", 0.5004, 0.0002, 0.5947], ["Ga", 0.6611, 0.3336, 0.5985], ["Ga", 0.8296, 0.6642, 0.5967], ["Ga", 0.8354, 0.169, 0.5946], ["N", 0.1664, 0.6612, 0.5797], ["N", 0.3325, 0.9992, 0.5818], ["N", 0.1664, 0.1624, 0.5806], ["N", 0.3323, 0.4941, 0.5794], ["N", 0.4976, 0.8325, 0.582], ["N", 0.4962, 0.3296, 0.5818], ["N", 0.6644, 0.6683, 0.5831], ["N", 0.8328, 0.9991, 0.5814], ["N", 0.6674, 0.1704, 0.5826], ["N", 0.8323, 0.4976, 0.5839], ["N", 0.0003, 0.8282, 0.5834], ["N", 0.0012, 0.3333, 0.5804], ["Ga", 0.1663, 0.6655, 0.5394], ["Ga", 0.3333, 0.0002, 0.5403], ["Ga", 0.1671, 0.166, 0.5397], ["Ga", 0.3334, 0.4992, 0.539], ["Ga", 0.5004, 0.8336, 0.5405], ["Ga", 0.4995, 0.3325, 0.5405], ["Ga", 0.6665, 0.6679, 0.541], ["Ga", 0.8329, 0.9997, 0.5404], ["Ga", 0.6671, 0.1681, 0.5408], ["Ga", 0.8329, 0.4992, 0.5413], ["Ga", 0.9999, 0.8323, 0.5409], ["Ga", 0.0001, 0.3337, 0.5397], ["N", 0.0, 0.5, 0.5265], ["N", 0.1667, 0.8333, 0.5265], ["N", 0.0, 0.0, 0.5265], ["N", 0.1667, 0.3333, 0.5265], ["N", 0.3333, 0.6667, 0.5265], ["N", 0.3333, 0.1667, 0.5265], ["N", 0.5, 0.5, 0.5265], ["N", 0.6667, 0.8333, 0.5265], ["N", 0.5, 0.0, 0.5265], ["N", 0.6667, 0.3333, 0.5265], ["N", 0.8333, 0.6667, 0.5265], ["N", 0.8333, 0.1667, 0.5265], ["Ga", 0.0, 0.5, 0.485], ["Ga", 0.1667, 0.8333, 0.485], ["Ga", 0.0, 0.0, 0.485], ["Ga", 0.1667, 0.3333, 0.485], ["Ga", 0.3333, 0.6667, 0.485], ["Ga", 0.3333, 0.1667, 0.485], ["Ga", 0.5, 0.5, 0.485], ["Ga", 0.6667, 0.8333, 0.485], ["Ga", 0.5, 0.0, 0.485], ["Ga", 0.6667, 0.3333, 0.485], ["Ga", 0.8333, 0.6667, 0.485], ["Ga", 0.8333, 0.1667, 0.485], ["N", 0.1667, 0.6667, 0.4714], ["N", 0.3333, 1.0, 0.4714], ["N", 0.1667, 0.1667, 0.4714], ["N", 0.3333, 0.5, 0.4714], ["N", 0.5, 0.8333, 0.4714], ["N", 0.5, 0.3333, 0.4714], ["N", 0.6667, 0.6667, 0.4714], ["N", 0.8333, 1.0, 0.4714], ["N", 0.6667, 0.1667, 0.4714], ["N", 0.8333, 0.5, 0.4714], ["N", 0.0, 0.8333, 0.4714], ["N", 1.0, 0.3333, 0.4714], ["Ga", 0.1667, 0.6667, 0.4299], ["Ga", 0.3333, 1.0, 0.4299], ["Ga", 0.1667, 0.1667, 0.4299], ["Ga", 0.3333, 0.5, 0.4299], ["Ga", 0.5, 0.8333, 0.4299], ["Ga", 0.5, 0.3333, 0.4299], ["Ga", 0.6667, 0.6667, 0.4299], ["Ga", 0.8333, 1.0, 0.4299], ["Ga", 0.6667, 0.1667, 0.4299], ["Ga", 0.8333, 0.5, 0.4299], ["Ga", 0.0, 0.8333, 0.4299], ["Ga", 1.0, 0.3333, 0.4299], ["N", 0.0, 0.5, 0.4163], ["N", 0.1667, 0.8333, 0.4163], ["N", 0.0, 0.0, 0.4163], ["N", 0.1667, 0.3333, 0.4163], ["N", 0.3333, 0.6667, 0.4163], ["N", 0.3333, 0.1667, 0.4163], ["N", 0.5, 0.5, 0.4163], ["N", 0.6667, 0.8333, 0.4163], ["N", 0.5, 0.0, 0.4163], ["N", 0.6667, 0.3333, 0.4163], ["N", 0.8333, 0.6667, 0.4163], ["N", 0.8333, 0.1667, 0.4163], ["Ga", 0.0, 0.5, 0.3748], ["Ga", 0.1667, 0.8333, 0.3748], ["Ga", 0.0, 0.0, 0.3748], ["Ga", 0.1667, 0.3333, 0.3748], ["Ga", 0.3333, 0.6667, 0.3748], ["Ga", 0.3333, 0.1667, 0.3748], ["Ga", 0.5, 0.5, 0.3748], ["Ga", 0.6667, 0.8333, 0.3748], ["Ga", 0.5, 0.0, 0.3748], ["Ga", 0.6667, 0.3333, 0.3748], ["Ga", 0.8333, 0.6667, 0.3748], ["Ga", 0.8333, 0.1667, 0.3748], ["N", 0.1667, 0.6667, 0.3612], ["N", 0.3333, 1.0, 0.3612], ["N", 0.1667, 0.1667, 0.3612], ["N", 0.3333, 0.5, 0.3612], ["N", 0.5, 0.8333, 0.3612], ["N", 0.5, 0.3333, 0.3612], ["N", 0.6667, 0.6667, 0.3612], ["N", 0.8333, 1.0, 0.3612], ["N", 0.6667, 0.1667, 0.3612], ["N", 0.8333, 0.5, 0.3612], ["N", 0.0, 0.8333, 0.3612], ["N", 1.0, 0.3333, 0.3612], ["H", 0.3333, 1.0, 0.3396], ["H", 0.1667, 0.1667, 0.3396], ["H", 0.3333, 0.5, 0.3396], ["H", 0.5, 0.8333, 0.3396], ["H", 0.6667, 0.6667, 0.3396], ["H", 0.6667, 0.1667, 0.3396], ["H", 0.8333, 0.5, 0.3396], ["H", 0.0, 0.8333, 0.3396], ["H", 1.0, 0.3333, 0.3396], ["Ga", 0.0042, 0.5047, 0.9985], ["Ga", 0.165, 0.8342, 0.0014], ["Ga", 0.0037, 0.0063, 0.9968], ["Ga", 0.1681, 0.3355, 0.0034], ["Ga", 0.3364, 0.6689, 0.0016], ["Ga", 0.3343, 0.167, 0.0017], ["Ga", 0.502, 0.5035, 0.9989], ["Ga", 0.6668, 0.8354, 0.9998], ["Ga", 0.5, 0.0025, 0.0009], ["Ga", 0.6676, 0.338, 0.9997], ["Ga", 0.8352, 0.671, 0.0], ["Ga", 0.831, 0.1667, 0.9981], ["N", 0.1687, 0.669, 0.0137], ["N", 0.3334, 0.9987, 0.0143], ["N", 0.1676, 0.1674, 0.0142], ["N", 0.3375, 0.5025, 0.0144], ["N", 0.501, 0.8362, 0.0141], ["N", 0.4998, 0.3364, 0.0133], ["N", 0.6679, 0.6693, 0.0132], ["N", 0.836, 0.0015, 0.0126], ["N", 0.6674, 0.171, 0.013], ["N", 0.8378, 0.5036, 0.013], ["N", 0.9999, 0.8394, 0.0134], ["N", 0.9963, 0.3355, 0.0134], ["Ga", 0.1665, 0.6666, 0.0552], ["Ga", 0.3335, 0.9995, 0.0555], ["Ga", 0.166, 0.1655, 0.0553], ["Ga", 0.3348, 0.5004, 0.0555], ["Ga", 0.5004, 0.8339, 0.0553], ["Ga", 0.5001, 0.3343, 0.0549], ["Ga", 0.6669, 0.6672, 0.0547], ["Ga", 0.8344, 0.0003, 0.0542], ["Ga", 0.6675, 0.1677, 0.0547], ["Ga", 0.8345, 0.5005, 0.0546], ["Ga", 0.9994, 0.8348, 0.0548], ["Ga", 0.9981, 0.3336, 0.0548], ["N", 0.0, 0.5, 0.0687], ["N", 0.1667, 0.8333, 0.0687], ["N", 0.0, 0.0, 0.0687], ["N", 0.1667, 0.3333, 0.0687], ["N", 0.3333, 0.6667, 0.0687], ["N", 0.3333, 0.1667, 0.0687], ["N", 0.5, 0.5, 0.0687], ["N", 0.6667, 0.8333, 0.0687], ["N", 0.5, 0.0, 0.0687], ["N", 0.6667, 0.3333, 0.0687], ["N", 0.8333, 0.6667, 0.0687], ["N", 0.8333, 0.1667, 0.0687], ["Ga", 0.0, 0.5, 0.1102], ["Ga", 0.1667, 0.8333, 0.1102], ["Ga", 0.0, 0.0, 0.1102], ["Ga", 0.1667, 0.3333, 0.1102], ["Ga", 0.3333, 0.6667, 0.1102], ["Ga", 0.3333, 0.1667, 0.1102], ["Ga", 0.5, 0.5, 0.1102], ["Ga", 0.6667, 0.8333, 0.1102], ["Ga", 0.5, 0.0, 0.1102], ["Ga", 0.6667, 0.3333, 0.1102], ["Ga", 0.8333, 0.6667, 0.1102], ["Ga", 0.8333, 0.1667, 0.1102], ["N", 0.1667, 0.6667, 0.1238], ["N", 0.3333, 1.0, 0.1238], ["N", 0.1667, 0.1667, 0.1238], ["N", 0.3333, 0.5, 0.1238], ["N", 0.5, 0.8333, 0.1238], ["N", 0.5, 0.3333, 0.1238], ["N", 0.6667, 0.6667, 0.1238], ["N", 0.8333, 1.0, 0.1238], ["N", 0.6667, 0.1667, 0.1238], ["N", 0.8333, 0.5, 0.1238], ["N", 0.0, 0.8333, 0.1238], ["N", 1.0, 0.3333, 0.1238], ["Ga", 0.1667, 0.6667, 0.1653], ["Ga", 0.3333, 1.0, 0.1653], ["Ga", 0.1667, 0.1667, 0.1653], ["Ga", 0.3333, 0.5, 0.1653], ["Ga", 0.5, 0.8333, 0.1653], ["Ga", 0.5, 0.3333, 0.1653], ["Ga", 0.6667, 0.6667, 0.1653], ["Ga", 0.8333, 1.0, 0.1653], ["Ga", 0.6667, 0.1667, 0.1653], ["Ga", 0.8333, 0.5, 0.1653], ["Ga", 0.0, 0.8333, 0.1653], ["Ga", 1.0, 0.3333, 0.1653], ["N", 0.0, 0.5, 0.1789], ["N", 0.1667, 0.8333, 0.1789], ["N", 0.0, 0.0, 0.1789], ["N", 0.1667, 0.3333, 0.1789], ["N", 0.3333, 0.6667, 0.1789], ["N", 0.3333, 0.1667, 0.1789], ["N", 0.5, 0.5, 0.1789], ["N", 0.6667, 0.8333, 0.1789], ["N", 0.5, 0.0, 0.1789], ["N", 0.6667, 0.3333, 0.1789], ["N", 0.8333, 0.6667, 0.1789], ["N", 0.8333, 0.1667, 0.1789], ["Ga", 0.0, 0.5, 0.2204], ["Ga", 0.1667, 0.8333, 0.2204], ["Ga", 0.0, 0.0, 0.2204], ["Ga", 0.1667, 0.3333, 0.2204], ["Ga", 0.3333, 0.6667, 0.2204], ["Ga", 0.3333, 0.1667, 0.2204], ["Ga", 0.5, 0.5, 0.2204], ["Ga", 0.6667, 0.8333, 0.2204], ["Ga", 0.5, 0.0, 0.2204], ["Ga", 0.6667, 0.3333, 0.2204], ["Ga", 0.8333, 0.6667, 0.2204], ["Ga", 0.8333, 0.1667, 0.2204], ["N", 0.1667, 0.6667, 0.2339], ["N", 0.3333, 1.0, 0.2339], ["N", 0.1667, 0.1667, 0.2339], ["N", 0.3333, 0.5, 0.2339], ["N", 0.5, 0.8333, 0.2339], ["N", 0.5, 0.3333, 0.2339], ["N", 0.6667, 0.6667, 0.2339], ["N", 0.8333, 1.0, 0.2339], ["N", 0.6667, 0.1667, 0.2339], ["N", 0.8333, 0.5, 0.2339], ["N", 0.0, 0.8333, 0.2339], ["N", 1.0, 0.3333, 0.2339], ["H", 0.3333, 1.0, 0.2556], ["H", 0.1667, 0.1667, 0.2556], ["H", 0.3333, 0.5, 0.2556], ["H", 0.5, 0.8333, 0.2556], ["H", 0.6667, 0.6667, 0.2556], ["H", 0.6667, 0.1667, 0.2556], ["H", 0.8333, 0.5, 0.2556], ["H", 0.0, 0.8333, 0.2556], ["H", 1.0, 0.3333, 0.2556], ["O", 0.5098, 0.0412, 0.6335], ["O", 0.5224, 0.5633, 0.7984], ["O", 0.9794, 0.8248, 0.8004], ["Ta", 0.67, 0.3317, 0.7204], ["O", 0.9295, 0.3679, 0.6812], ["N", 0.2912, 0.0113, 0.7864], ["Ta", 0.64, 0.5187, 0.6571], ["Ta", 0.8668, 0.0302, 0.8613], ["O", 0.8551, 0.4284, 0.7323], ["Ta", 0.4854, 0.1585, 0.6561], ["O", 0.349, 0.0341, 0.6853], ["N", 0.3069, 0.5314, 0.9131], ["Al", 0.7796, 0.231, 0.8795], ["Al", 0.0063, 0.826, 0.8364], ["N", 0.5503, 0.8305, 0.911], ["O", 0.0453, 0.3392, 0.9219], ["O", 0.5284, 0.3621, 0.9098], ["Al", 0.7027, 0.812, 0.8977], ["Ta", 0.99, 0.3741, 0.7167], ["Ta", 0.3862, 0.255, 0.8848], ["N", 0.6135, 0.3434, 0.6385], ["O", 0.3136, 0.8577, 0.7319], ["O", 0.8108, 0.9448, 0.6831], ["Al", 0.2431, 0.6896, 0.7489], ["O", 0.1404, 0.7001, 0.7766], ["Ta", 0.5371, 0.4119, 0.8151], ["O", 0.4579, 0.382, 0.8507], ["N", 0.0414, 0.0453, 0.9552], ["O", 0.3256, 0.6086, 0.6303], ["O", 0.9741, 0.141, 0.829], ["O", 0.072, 0.8675, 0.7372], ["Ta", 0.4705, 0.6513, 0.9338], ["O", 0.31, 0.1473, 0.6367], ["Al", 0.9662, 0.0587, 0.703], ["O", 0.846, 0.5451, 0.9184], ["O", 0.7266, 0.4975, 0.8212], ["O", 0.2638, 0.087, 0.9067], ["O", 0.7921, 0.6411, 0.6364], ["O", 0.0998, 0.0166, 0.6893], ["O", 0.0127, 0.1753, 0.6714], ["O", 0.8096, 0.1905, 0.7262], ["O", 0.7167, 0.0959, 0.8535], ["O", 0.9746, 0.6657, 0.8522], ["O", 0.8434, 0.6616, 0.9611], ["O", 0.1625, 0.4081, 0.8448], ["Ta", 0.1772, 0.0017, 0.9415], ["Ta", 0.1519, 0.7442, 0.8773], ["Al", 0.1707, 0.4874, 0.9448], ["O", 0.5796, 0.368, 0.7516], ["O", 0.9495, 0.9179, 0.8562], ["O", 0.5099, 0.2192, 0.8079], ["Ta", 0.1458, 0.3988, 0.8848], ["O", 0.1905, 0.482, 0.6733], ["Al", 0.2593, 0.3022, 0.7146], ["O", 0.2996, 0.3129, 0.678], ["O", 0.1489, 0.3388, 0.9652], ["O", 0.4709, 0.9377, 0.8322], ["O", 0.2336, 0.286, 0.8854], ["O", 0.944, 0.2329, 0.8775], ["O", 0.5266, 0.5327, 0.9594], ["O", 0.5166, 0.0066, 0.9615], ["Al", 0.8523, 0.4848, 0.8423], ["Ta", 0.6794, 0.5018, 0.9351], ["O", 0.1729, 0.3167, 0.6321], ["O", 0.6472, 0.0937, 0.9027], ["Ta", 0.6514, 0.0008, 0.9401], ["O", 0.183, 0.413, 0.7872], ["O", 0.8738, 0.1906, 0.6328], ["O", 0.1917, 0.8915, 0.8429], ["O", 0.0084, 0.0203, 0.6332], ["Al", 0.5037, 0.9629, 0.7328], ["O", 0.3981, 0.7703, 0.6716], ["Ta", 0.3667, 0.5046, 0.7725], ["O", 0.4737, 0.483, 0.6341], ["Ta", 0.4087, 0.1919, 0.7628], ["O", 0.4156, 0.132, 0.8605], ["N", 0.6701, 0.8534, 0.8611], ["O", 0.5877, 0.9264, 0.7063], ["O", 0.3769, 0.6735, 0.7645], ["N", 0.8248, 0.1352, 0.9579], ["O", 0.3453, 0.8307, 0.8794], ["Al", 0.0054, 0.1934, 0.9456], ["O", 0.3303, 0.6374, 0.9626], ["O", 0.6097, 0.9654, 0.7622], ["O", 0.0928, 0.7861, 0.9115], ["O", 0.6111, 0.2102, 0.688], ["O", 0.3704, 0.3161, 0.786], ["Ta", 0.3803, 0.0338, 0.8256], ["O", 0.1376, 0.5445, 0.7288], ["Ta", 0.7993, 0.0713, 0.7545], ["Ta", 0.0295, 0.3203, 0.8131], ["O", 0.6321, 0.8324, 0.961], ["O", 0.2112, 0.7907, 0.6306], ["O", 0.0463, 0.5443, 0.9581], ["O", 0.1248, 0.7414, 0.6844], ["O", 0.7748, 0.3748, 0.8704], ["O", 0.9383, 0.4164, 0.8216], ["O", 0.5754, 0.6433, 0.6768], ["Ta", 0.1156, 0.8511, 0.7744], ["O", 0.3233, 0.123, 0.9636], ["O", 0.8946, 0.9921, 0.7378], ["O", 0.365, 0.4484, 0.7357], ["O", 0.6691, 0.4651, 0.6946], ["N", 0.6791, 0.8905, 0.6368], ["O", 0.0797, 0.2541, 0.7211], ["Ta", 0.6008, 0.8252, 0.6742], ["O", 0.1322, 0.8277, 0.9621], ["O", 0.2893, 0.1748, 0.7336], ["O", 0.6449, 0.6512, 0.9143], ["O", 0.8487, 0.983, 0.9028], ["O", 0.524, 0.1328, 0.7401], ["O", 0.6612, 0.3699, 0.9617], ["Al", 0.1597, 0.1572, 0.655], ["Ta", 0.5547, 0.9314, 0.8713], ["Al", 0.9901, 0.6619, 0.9419], ["O", 0.0455, 0.497, 0.6336], ["Al", 0.0213, 0.3364, 0.6525], ["O", 0.9047, 0.2052, 0.782], ["Ta", 0.1854, 0.9083, 0.7026], ["Al", 0.8633, 0.0338, 0.6489], ["O", 0.1129, 0.5633, 0.8825], ["Ta", 0.2172, 0.666, 0.6566], ["Al", 0.3157, 0.4581, 0.6522]]}, "definitions": "The barrier for holes is the channel's valence edge less the insulator's, and that for electrons is the insulator's conduction edge less the channel's. By our own rule, the glass's valence edge passes over one filled level for every 20 anions, which in oxides usually puts it 0.2 to 0.7 eV under the highest, and with nitrogen can put it further. Its conduction edge passes over up to as many empty levels that are spread over fewer than ten atoms.", "run_times": ["r²SCAN and HSE06 on the channel's crystal (4 atoms): 11 s on 16 vCPUs (Intel Xeon).", "melt, quench and vibrations of the glass with PET-MAD, 6 runs (105 atoms): 2,579 to 3,092 s each on 4 vCPUs (AMD EPYC).", "r²SCAN relaxation of the glass in the DFT code, 6 runs (105 atoms): 155 to 717 s each on 16 vCPUs (AMD EPYC, Intel Xeon).", "levels of the glass in the DFT code, once with HSE06 and twice with dielectric-dependent PBE0, 6 runs (105 atoms): 257 to 639 s each on 16 vCPUs (AMD EPYC, Intel Xeon).", "melt and quench of the insulator on the channel with PET-MAD, 10 runs (291 atoms): 627 to 2,263 s each on 16 vCPUs (AMD EPYC, Intel Xeon).", "r²SCAN relaxation of the stack in the DFT code, 10 runs (381 atoms): 380 to 1,365 s each on 16 vCPUs (AMD EPYC, Intel Xeon)."]}